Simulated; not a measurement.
{"formula": "Ba2Pd3As5", "space_group": "Ibam", "property": "Bader charges", "method": {"name": "r²SCAN, with Bader's analysis of the density", "program": "our DFT code", "known_error": "In our tests on over 100 crystals, our DFT code's and VASP's mean charges of an element differed by 0.01 e in the median, and by about 0.3 e at most, in perchlorates, where our DFT code's match a calculation with all the electrons."}, "notes": ["Sites are numbered by element in the order of the structure's list, and are given only where an element's atoms differ by 0.05 e or more.", "A Bader charge is not an oxidation state: in a salt it's usually smaller, and in an alloy it also counts how the atoms share the space.", "Our own script averages the atoms' charges, and gives any maximum of the density on a bond between two like atoms of a non-metal or metalloid to those atoms.", "Electrons between the atoms, as in an electride, count as an atom's unless the density has a maximum there."], "values": {"mean_charges_e": {"Ba": 1.31, "Pd": -0.3, "As": -0.34}, "charges_of_unlike_sites_e": {"Pd1": -0.24, "Pd2": -0.33, "As1": -0.39, "As2": -0.23, "As3": -0.43}, "mean_basin_volumes_Å3": {"Ba": 24.6, "Pd": 19.9, "As": 21.6}}, "structure": {"cell": {"a": 10.437, "b": 12.454, "c": 6.689}, "sites": [["Ba", "8j", 0.2362, 0.3738, 0], ["Pd", "4a", 0, 0, 0.25], ["Pd", "8j", 0.0995, 0.6372, 0], ["As", "4b", 0.5, 0, 0.25], ["As", "8g", 0, 0.2251, 0.25], ["As", "8j", 0.1445, 0.111, 0]], "relaxed_in": "r²SCAN", "starting_structure": "a calculated one from the Alexandria database"}, "ground_state": {"method": "r²SCAN", "program": "our DFT code", "energy_above_hull_meV_per_atom": 89, "magnetic_order": "none"}, "run_times": {"this_property": ["Our DFT code, r²SCAN single point with Bader charges (20 atoms, 256 k-points): 52 s on 16 vCPUs (Intel Xeon)."]}}